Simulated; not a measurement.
{"formula": "YRu2Ga2B", "space_group": "P4/mmm", "property": "plasma frequency and Fermi velocity", "method": {"name": "r²SCAN", "program": "The DFT code and BoltzTraP2 26.3.1", "known_error": "In our tests on 28 metals, its plasma frequencies missed the measured ones by 13% in the median and were mostly too high, most of all in the magnets Fe and FeSn, at 1.7 and 2.6 times the measured."}, "notes": ["BoltzTraP2 interpolated the bands from 210 irreducible k-points. The sums over the Fermi surface are at 300 K, without spin–orbit coupling. The plasma frequency is Drude's, unscreened. All electrons are taken to have one mean free path λ, which isn't calculated. Correlations that make electrons heavier are left out."], "structure": {"cell": {"a": 4.159, "c": 5.408}, "sites": [["Y", "1a", 0, 0, 0], ["Ru", "2e", 0, 0.5, 0.5], ["Ga", "2h", 0.5, 0.5, 0.2284], ["B", "1b", 0, 0, 0.5]], "relaxed_in": "r²SCAN", "starting_structure": "a calculated one, made by putting other elements into a structure from the Materials Project or the Crystallography Open Database and relaxing it with the learned potential PET-OMat"}, "values": {"plasma_frequency_eV": 3.32, "rms_fermi_velocity_1e5_m_per_s": 4.91, "resistivity_times_mean_free_path_1e-16_ohm_m2": 23.0, "lowest_plasma_frequency_eV": 3.29, "highest_plasma_frequency_eV": 3.36, "resistivity_times_mean_free_path_along_best_axis_1e-16_ohm_m2": 21.6, "resistivity_times_mean_free_path_along_worst_axis_1e-16_ohm_m2": 26.2}, "ground_state": {"method": "r²SCAN", "program": "dft", "energy_above_hull_meV_per_atom": 0, "magnetic_order": "none"}, "notes_on_the_results": {"notes": ["The plasma frequency is 3.29 eV in the ab plane and 3.36 along c, with a root mean square of 3.32. On their own k-mesh, these sums have 0.27 states per eV and atom at the Fermi level.", "The resistivity times λ is 21.6 × 10⁻¹⁶ Ω m² in the ab plane and 26.2 along c, with a harmonic mean of 23.0."]}, "run_times": {"this_property": ["r²SCAN single point with band energies, 3 runs (6 atoms, 490 k-points): from 12 s (bands at 90 k-points) to 19 s (bands at 320 k-points) on 4 vCPUs (AMD EPYC), summing to 50 s.", "BoltzTraP2, band interpolation and Boltzmann transport, 2 runs (6 atoms, 2 bands): 5 s (90 irreducible k-points) and 5 s (210 irreducible k-points) on 4 vCPUs (AMD EPYC).", "Together these used 4.0 vCPU-minutes."]}}